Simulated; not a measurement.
{"formula": "BaO", "space_group": "P6_3/mmc", "property": "point defect", "of": {"defect": "Na on Ba's site"}, "method": {"name": "r²SCAN supercell at one k-point, searched from several starting structures in PBEsol, relaxed in VASP, given its energies by single points in our DFT code, corrected for its size, and set against HSE06's band edges", "program": "VASP 6.6.1 for the supercells' structures, with our DFT code for their energies, our DFT code for the band edges and the permittivity, and pydefect 0.10.1 for the correction", "known_error": "Twenty-four acceptors' levels were 0.26 eV from measured ones on average, and mostly too deep; formation energies were 0.5 eV off for Schottky and Frenkel pairs, nearly all in halides, and a like calculation of neutral oxygen vacancies was 0.8 eV off. All those tests but the oxygen vacancies' had VASP's energies for the supercells, and not our DFT code's. The cells weren't relaxed again in our DFT code, which would usually change the energies only slightly."}, "notes": ["Charges from +1 to −1 were calculated, in a supercell of 48 atoms whose images lie 10.1 Å apart. There, at one mean-value k-point, away from Γ, VASP relaxed eight defect structures with PBEsol, and then, with r²SCAN, the best at each charge that the defect held. A relaxation stops, often at its first step in the second functional, once it is predicted to gain under 4 meV more in the first or 8 meV in the second, and that gain is counted. One that runs out of steps may have up to 50 meV left. The size correction (after Kumagai and Oba) uses a static permittivity of 16 to 38 by axis.", "The remaining notes are on the crystal's structure and ground state.", "A real form can lie above another if it is made at high pressure or temperature. DFT can also misrank two forms, as r²SCAN puts rutile above anatase, and hcp Co above bcc.", "The gap in r²SCAN is typically 20 to 30% too narrow, by our tests."], "values": {"host_band_gap_eV": 3.81, "stable_charges": null, "transition_levels": [{"charges": "+1/-1", "above_valence_band_eV": null, "below_conduction_band_eV": null}], "formation_energy_with_fermi_level_at_valence_band_top_eV": {"+1": null, "-1": 1.74}, "formation_energy_with_fermi_level_in_mid_gap_eV": -0.17, "growth_for_these_energies": {"favours_the_defect": "most", "chemical_potentials_from_elements_at_0_K_eV": {"Na": -1.49, "Ba": -4.39}, "in_equilibrium_with": ["O₂ gas at 1000 K and 1 bar", "solid Na₂BaO₂ (structure by analogy)"]}}, "structure": {"cell": {"a": 3.787, "c": 6.616}, "sites": [["Ba", "2c", "1/3", "2/3", 0.25], ["O", "2a", 0, 0, 0]], "relaxed_in": "r²SCAN", "starting_structure": "a calculated one from the Materials Project"}, "ground_state": {"method": "r²SCAN", "program": "our DFT code", "energy_above_hull_meV_per_atom": 15, "magnetic_order": "none"}, "notes_on_the_results": {"notes": ["Aligned by the mean electrostatic potential, HSE06's valence-band top lies 0.70 eV below r²SCAN's, and its conduction-band bottom 0.34 eV above r²SCAN's, whose gap is 2.77 eV with the supercell's settings. Unless it is said below, a deep level stays put while those edges move, so its depth changes by that edge's shift.", "The formation energies and levels are from single points in our DFT code with r²SCAN, at the same k-point, on the structures that VASP relaxed: the perfect cell's and the defect's at charges of +1 and −1, and also as the trapped hole distorts it. The elements' energies are our DFT code's too, as the chemical potentials are. The structures, the spins, the orbitals that decide which states count and the relaxation that follows a capture are VASP's. So are r²SCAN's own gap and band edges above.", "At a charge of −1, it has 6 O at 2.80 Å, where Ba had 6 O at 2.74 Å. At a charge of +1, it has 6 O at 2.31 to 2.79 Å, where Ba had 6 O at 2.74 Å, and lies 0.3 Å off the site, and 2 O atoms have moved 0.9 to 1.0 Å towards the defect's site.", "The following capture's numbers are only for information, and aren't settled, since one of its two states is never stable. At a charge of 0 the defect can capture an electron from the conduction-band bottom, which frees 3.27 eV. The atoms then move, by 2.7 amu^½ Å in mass-weighted distance, and give 0.77 eV to phonons, so the emission peaks at 2.50 eV. Of that relaxation, 0.36 eV is the correction for the cell's size, mostly for the ions' polarisation beyond it. The motion and its forces are only those within the cell. By the forces that set off that motion, the phonons' mean energy is 34 meV, and so the Huang–Rhys factor is 23. That makes the band 0.38 eV wide at half its height in the cold, and 0.50 eV at 300 K. The two states' parabolas cross 2.0 eV up, which is the classical barrier to capture without light. Any error in HSE06's gap passes into these energies. This capture is at the level (0/−1), 0.54 eV above the valence-band top and 3.27 eV below the conduction-band bottom. That isn't among the levels above, since the state at a charge of 0 misses being stable by 0.07 eV where it comes nearest. In that state the hole traps itself. 57% of its orbital is on one O, with 26% in all on two more O nearby. The first O's 5 bonds to Ba, of 2.70 Å, lengthen by between 0.06 and 0.14 Å, and its bond to Na, of 2.80 Å, lengthens by 0.07 Å. Stiff modes rule the phonons' mean energy, so the Huang–Rhys factor is a lower bound. In our tests in GaN, this method's emission peaks were 0.15 to 0.9 eV too low.", "With the Fermi level at the valence-band top, the formation energy is 1.20 eV at a charge of 0. By these runs that charge is never stable.", "O₂ is taken as no richer than at 1000 K and 1 bar, and all else is at 0 K. With the Fermi level less than 2.07 eV below the conduction-band bottom its energy is below zero, so it would form until it had pushed the Fermi level back.", "Places off the site weren't searched at a charge of −1, and so small an ion may lie lower at one. This Na has no valence electron left to give once the defect's charge is −1, so at +1 the further holes are on the host's atoms, some of which may have formed a new bond. Only the nearest neighbours are listed, so longer bonds may be left out. HSE06 often makes so wide a gap too narrow, by a few tenths of an eV or, in the widest, by over 2 eV, so levels may lie further from one edge or both than is given, and one just inside the true gap may be missed. The edges' error also passes into the formation energies of charged states, and of those with a shallow or localised carrier.", "With two or more holes, this defect may have a lower structure than the search found, since two O atoms can then bond, and not every pair was tried. So the values that this is likeliest to change aren't given, and the others are for the structures that were found.", "The remaining notes are on the crystal's structure and ground state.", "The crystal lies 15 meV per atom above another structure of this formula, a measured one (COD 9008599) in space group Fm-3m."]}, "run_times": {"this_property": ["Our DFT code, r²SCAN single point, 5 runs: from 4 s (4 atoms, 144 k-points) to 15 s (48 atoms, 1 k-point, charged cell) on 4 vCPUs (Intel Xeon), summing to 51 s.", "Our DFT code, HSE06 single point with band energies (4 atoms, 144 k-points, bands at 1 k-point): 7 s on 16 vCPUs (AMD EPYC).", "Our DFT code, r²SCAN single point with band energies, 2 runs (4 atoms, 320 k-points): 5 s (bands at 22 k-points) and 7 s (bands at 4 k-points) on 4 vCPUs (Intel Xeon).", "Our DFT code, r²SCAN DFPT Γ-point phonons, permittivity and Born charges with their ground state (4 atoms, 196 k-points, 196-point k-mesh for the density and further k-points of its own for the field's response): 15 s on 4 vCPUs (Intel Xeon 6975P-C).", "pydefect, finite-size charge corrections, 11 runs: 2 to 4 s each on 4 vCPUs (AMD EPYC), summing to 28 s.", "Its runs, timed or not, include those on the perfect crystal, and any on an element, but not those behind its hull of competing phases."]}}